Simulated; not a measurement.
{"formula": "In3GeO6", "space_group": "Cmc2_1", "property": "phonon spectrum", "method": {"name": "harmonic phonons by finite displacements in r²SCAN", "program": "The DFT code for the forces and phonopy 4.13 for the interpolation, with our own scripts for the force constants and sums", "known_error": "In our tests on crystals that r²SCAN makes metals without moments, the entropy at 298 K was typically 2% from the measured one and at worst 13% too low (13 crystals), the highest optical frequency at Γ, without any longitudinal shift, typically 4% and at worst 14% (14), and the zone's boundary wasn't tested."}, "notes": ["The force constants are from frozen waves at 6 distinct wavevectors, on a superlattice that is at least 11 Å across. The softest waves were calculated again with more k-points.", "The electrons are smeared by 0.15 eV, which weakens any anomaly that comes from the Fermi surface.", "The sums over the modes are given whether or not the crystal survives to each temperature, and leave out anharmonicity, thermal expansion and the electrons' part.", "The k-points can move a metal's low modes far: in our tests a denser mesh raised one by half in one metal, and made a large imaginary one real in another.", "An instability that the Fermi surface causes between the calculated wavevectors could be missed, as could a weak one to a uniform strain.", "The Debye temperature is that of a Debye spectrum with the same mean frequency, and can lie far from the usual one, which rests on the sound waves.", "The dispersion's lines are in the reciprocal axes of the conventional cell, and run from Γ up to the wave that doubles the primitive cell. A point with * is interpolated, which is least sure for the lowest branches, and can make a real mode imaginary.", "Wavevectors q are in the reciprocal axes of the conventional cell. After ≡ comes the shortest equivalent one."], "caution": "Some of these results are doubtful; see the notes after them.", "values": {"has_imaginary_modes": false, "highest_frequency_cm-1": 700, "optical_frequencies_at_gamma_cm-1": [72, 77, 79, 104, 106, 107, 107, 120, 126, 127, 140, 143, 148, 156, 158, 164, 188, 203, 204, 206, 211, 220, 227, 230, 264, 275, 282, 282, 297, 298, 300, 321, 338, 352, 358, 363, 364, 368, 372, 384, 392, 395, 401, 408, 448, 452, 469, 531, 533, 547, 551, 670, 670, 674, 685, 692, 699], "frequencies_at_zone_boundary_cm-1": {"q = (1, 0, 0) ≡ (0, 1, 0)": [42, 50, 60, 76, 86, 94, 101, 103, 121, 124, 124, 139, 139, 146, 148, 150, 166, 167, 171, 184, 186, 196, 200, 204, 205, 205, 220, 252, 274, 277, 280, 299, 304, 309, 321, 329, 333, 350, 361, 365, 368, 374, 379, 393, 403, 411, 416, 447, 457, 461, 529, 533, 550, 553, 670, 671, 681, 683, 688, 700], "q = (1/2, 1/2, 0)": [56, 56, 58, 65, 94, 94, 98, 98, 120, 121, 125, 126, 128, 140, 141, 145, 152, 152, 180, 188, 189, 191, 203, 205, 217, 217, 232, 260, 270, 279, 280, 301, 301, 305, 326, 326, 342, 358, 361, 361, 367, 377, 381, 398, 402, 409, 425, 427, 444, 478, 530, 533, 548, 553, 671, 671, 677, 682, 692, 698], "q = (1, 0, 1/2)": [56, 56, 98, 98, 98, 98, 108, 108, 116, 116, 121, 121, 139, 139, 156, 156, 171, 171, 180, 180, 192, 192, 203, 203, 204, 204, 267, 267, 270, 270, 285, 285, 318, 318, 334, 334, 335, 335, 372, 372, 380, 380, 388, 388, 430, 430, 448, 448, 464, 464, 474, 474, 549, 549, 673, 673, 679, 679, 695, 695], "q = (0, 0, 1/2)": [64, 64, 69, 69, 79, 79, 100, 100, 103, 103, 120, 120, 136, 136, 148, 148, 158, 158, 179, 179, 198, 198, 217, 217, 232, 232, 266, 266, 276, 276, 282, 282, 315, 315, 330, 330, 343, 343, 372, 372, 376, 376, 390, 390, 421, 421, 448, 448, 461, 461, 477, 477, 550, 550, 670, 670, 679, 679, 695, 695], "q = (1/2, 1/2, 1/2)": [72, 72, 84, 84, 91, 91, 106, 106, 112, 112, 118, 118, 133, 133, 145, 145, 168, 168, 182, 182, 191, 191, 205, 205, 222, 222, 262, 262, 274, 274, 280, 280, 323, 323, 328, 328, 349, 349, 360, 360, 379, 379, 401, 401, 413, 413, 448, 448, 457, 457, 481, 481, 549, 549, 673, 673, 677, 677, 694, 694]}, "dispersion_cm-1": {"(ζ, 0, 0)": {"ζ = 0": [0, 0, 0, 72, 77, 79, 104, 106, 107, 107, 120, 126, 127, 140, 143, 148, 156, 158, 164, 188, 203, 204, 206, 211, 220, 227, 230, 264, 275, 282, 282, 297, 298, 300, 321, 338, 352, 358, 363, 364, 368, 372, 384, 392, 395, 401, 408, 448, 452, 469, 531, 533, 547, 551, 670, 670, 674, 685, 692, 699], "ζ = 1/2*": [47, 49, 57, 77, 92, 98, 98, 108, 111, 112, 115, 126, 126, 144, 146, 151, 155, 159, 179, 183, 187, 195, 204, 204, 216, 217, 229, 262, 267, 275, 283, 299, 302, 309, 316, 338, 343, 354, 360, 364, 368, 376, 384, 393, 402, 408, 426, 427, 444, 478, 530, 534, 549, 552, 671, 671, 677, 683, 692, 699], "ζ = 1": [42, 50, 60, 76, 86, 94, 101, 103, 121, 124, 124, 139, 139, 146, 148, 150, 166, 167, 171, 184, 186, 196, 200, 204, 205, 205, 220, 252, 274, 277, 280, 299, 304, 309, 321, 329, 333, 350, 361, 365, 368, 374, 379, 393, 403, 411, 416, 447, 457, 461, 529, 533, 550, 553, 670, 671, 681, 683, 688, 700]}, "(0, ζ, 0)": {"ζ = 0": [0, 0, 0, 72, 77, 79, 104, 106, 107, 107, 120, 126, 127, 140, 143, 148, 156, 158, 164, 188, 203, 204, 206, 211, 220, 227, 230, 264, 275, 282, 282, 297, 298, 300, 321, 338, 352, 358, 363, 364, 368, 372, 384, 392, 395, 401, 408, 448, 452, 469, 531, 533, 547, 551, 670, 670, 674, 685, 692, 699], "ζ = 1/2*": [33, 37, 70, 82, 83, 86, 92, 102, 109, 115, 121, 128, 131, 134, 147, 155, 158, 158, 168, 190, 195, 197, 203, 212, 213, 220, 231, 262, 267, 280, 281, 298, 301, 304, 329, 329, 341, 349, 358, 362, 373, 374, 387, 390, 398, 409, 410, 450, 453, 465, 531, 532, 548, 552, 670, 671, 677, 684, 691, 699], "ζ = 1": [42, 50, 60, 76, 86, 94, 101, 103, 121, 124, 124, 139, 139, 146, 148, 150, 166, 167, 171, 184, 186, 196, 200, 204, 205, 205, 220, 252, 274, 277, 280, 299, 304, 309, 321, 329, 333, 350, 361, 365, 368, 374, 379, 393, 403, 411, 416, 447, 457, 461, 529, 533, 550, 553, 670, 671, 681, 683, 688, 700]}, "(0, 0, ζ)": {"ζ = 0": [0, 0, 0, 72, 77, 79, 104, 106, 107, 107, 120, 126, 127, 140, 143, 148, 156, 158, 164, 188, 203, 204, 206, 211, 220, 227, 230, 264, 275, 282, 282, 297, 298, 300, 321, 338, 352, 358, 363, 364, 368, 372, 384, 392, 395, 401, 408, 448, 452, 469, 531, 533, 547, 551, 670, 670, 674, 685, 692, 699], "ζ = 1/4*": [31, 39, 71, 76, 78, 88, 97, 99, 106, 106, 117, 121, 123, 134, 141, 151, 156, 163, 181, 193, 197, 201, 212, 214, 222, 228, 240, 262, 277, 279, 282, 296, 306, 311, 318, 344, 346, 354, 366, 369, 380, 383, 385, 385, 402, 407, 407, 443, 451, 465, 513, 518, 548, 551, 670, 673, 673, 684, 693, 698], "ζ = 1/2": [64, 64, 69, 69, 79, 79, 100, 100, 103, 103, 120, 120, 136, 136, 148, 148, 158, 158, 179, 179, 198, 198, 217, 217, 232, 232, 266, 266, 276, 276, 282, 282, 315, 315, 330, 330, 343, 343, 372, 372, 376, 376, 390, 390, 421, 421, 448, 448, 461, 461, 477, 477, 550, 550, 670, 670, 679, 679, 695, 695]}}, "density_of_states": {"bin_width_cm-1": 40, "percent_of_modes": [0, 5, 12, 11, 8, 8, 7, 6, 7, 10, 5, 5, 2, 5, 0, 0, 5, 5]}, "mean_frequency_cm-1": 305, "mean_frequency_by_element_cm-1": {"In": 149, "Ge": 276, "O": 388}, "debye_temperature_of_the_mean_frequency_K": 585, "widest_gap_cm-1": 117, "branch_groups": [{"branches": 52, "range_cm-1": [0, 534], "kinetic_energy_percent": {"O": 56, "In": 35}}, {"branches": 2, "range_cm-1": [547, 553], "kinetic_energy_percent": {"O": 86, "Ge": 13}}, {"branches": 6, "range_cm-1": [670, 700], "kinetic_energy_percent": {"O": 86, "Ge": 14}}], "zero_point_energy_meV_per_atom": 56.7, "vibrational_free_energy_meV_per_atom": {"50 K": 56, "100 K": 54, "200 K": 43, "298 K": 23, "600 K": -76, "1000 K": -263}, "vibrational_entropy_J_per_K_mol_atoms": {"50 K": 1.9, "100 K": 6.4, "200 K": 15.6, "298 K": 23.1, "600 K": 38.6, "1000 K": 50.9}, "isochoric_heat_capacity_J_per_K_mol_atoms": {"50 K": 4.0, "100 K": 9.6, "200 K": 16.9, "298 K": 20.3, "600 K": 23.5, "1000 K": 24.4}, "isochoric_specific_heat_at_298_K_J_per_g_K": 0.396, "mean_on_site_force_constant_N_per_m": {"In": 188, "Ge": 491, "O": 167}, "rms_displacement_along_one_axis_at_298_K_Å": {"In": 0.077, "Ge": 0.073, "O": 0.096}, "rms_displacement_along_one_axis_at_0_K_Å": {"In": 0.035, "Ge": 0.037, "O": 0.06}, "rms_displacement_by_axis_at_298_K_Å": {"In": {"a": 0.079, "b": 0.077, "c": 0.076}, "Ge": {"a": 0.075, "b": 0.072, "c": 0.071}, "O": {"a": 0.097, "b": 0.096, "c": 0.094}}}, "structure": {"cell": {"a": 8.679, "b": 10.659, "c": 5.596}, "sites": [["In", "4a", 0, 0.0873, 0], ["In", "8b", 0.2068, 0.3834, 0.0292], ["Ge", "4a", 0, 0.3335, 0.5355], ["O", "4a", 0, 0.2775, 0.8451], ["O", "4a", 0, 0.4984, 0.5668], ["O", "8b", 0.163, 0.0093, 0.2584], ["O", "8b", 0.1644, 0.2794, 0.3796]], "relaxed_in": "r²SCAN", "starting_structure": "a calculated one from the Alexandria database"}, "ground_state": {"method": "r²SCAN", "program": "dft", "energy_above_hull_meV_per_atom": 131, "magnetic_order": "none"}, "notes_on_the_results": {"notes": ["The zone's boundary is listed only where a wave doubles the cell. The softest mode there has 46% of its kinetic energy on In, 43% on O and 11% on Ge. O moves furthest.", "It's calculated as a metal, without LO–TO splitting, so if the real crystal has a gap, the top of each band of modes may be too low."]}, "run_times": {"this_property": ["r²SCAN single point (20 atoms, 192 k-points): 37 s on 4 vCPUs (AMD EPYC).", "r²SCAN single point, 163 runs: from 15 s (20 atoms, 192 k-points) to 1.9 min (40 atoms, 216 k-points) on 16 vCPUs (AMD EPYC), summing to 2.1 h.", "phonopy, phonon spectrum and thermal properties from given force constants (20 atoms): 2 s on 4 vCPUs (Intel Xeon).", "phonopy, phonon density of states from given force constants (20 atoms): 1 s on 4 vCPUs (Intel Xeon).", "phonopy, phonon dispersion from given force constants (20 atoms): 1 s on 4 vCPUs (Intel Xeon).", "Together these used 34 vCPU-hours."]}}